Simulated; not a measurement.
{"fragment": "CH2C", "formula": "C2H2", "face": "Pt(111)", "about": "Part of a network of reactions for the thermal atomic layer deposition of Pt on itself. The slab was cut from the crystal at rev-vdW-DF2's lattice (a = 3.954 Å), and is 6.8 Å thick, with its lowest 50% of atoms held. In rev-vdW-DF2's tests of this slab with Cl, CO and an adatom, a finer k-mesh than the energies' moved an energy of adsorption by up to 0.02 eV (1.5%), a wider cell (where the site was the same) by 0.03 eV (1.7%), and more held layers by 0.04 eV (2.7%), where the percentages are of those energies' mean size.", "method": "Plane-wave PAW DFT. rev-vdW-DF2 made the structures and vibrations, from starts that learned potentials proposed, and r²SCAN+rVV10, optB88-vdW and RPBE are single points on those structures. optB88-vdW is close kin to rev-vdW-DF2, so their agreement shows little, and RPBE has no dispersion, so it binds large fragments too weakly. A star marks what is adsorbed. Each fragment is alone in its cell on a clean face, where a film that grows is crowded and rough. Energies are electronic, with no zero-point energy unless they say so. The slab is Pt76, with its lowest 38 atoms held, in a cell of 1.29 nm² by 22.5 Å, with a dipole correction. Its k-mesh is 2×2 shifted for structures and 3×3 shifted for energies, which are extrapolated from a Gaussian smearing of 0.2 eV. Each energy had a search for lower electronic states. rev-vdW-DF2's also tested for a magnet, and the other methods have spin only where it found one. Free molecules and solids were relaxed in rev-vdW-DF2 too, in cells and meshes of their own, and each method has one cutoff for them and the slab. Atoms count as bonded within 1.22 times the sum of their covalent radii plus 0.1 Å, and hollows of different stacking aren't told apart. Wavenumbers are with the slab held still, so by the reduced mass the stretch of a bond to one of its atoms is too low, by up to about half where that atom is much the lighter.", "search": "The learned potential PET-MAD relaxed 40 starts, which were made by docking it at random sites. It then tried 16 changes to the lowest. Another learned potential relaxed 96 more starts. DFT relaxed 2 of the proposed structures.", "known_errors": ["Against 9 binding energies of H, O and small molecules on Ru, Rh and Ir, derived from measurements, the mean absolute error was 0.33 eV (29% of the mean size) in rev-vdW-DF2, 0.49 (43%) in r²SCAN+rVV10, 0.33 (29%) in optB88-vdW and 0.29 (25%) in RPBE. In rev-vdW-DF2, all of them were too strong. RPBE's error is mostly that of NH₃ and two alkanes, which it binds too weakly or not at all. In rev-vdW-DF2, 7 differences between them of over 0.2 eV (0.61 on average) were 25% off, and 100% had the right sign. So rev-vdW-DF2 missed our pass mark (0.2 eV and 25%, with differences under 50% off and 85% right in sign). Trends between faces are barely tested. No measured case had a halogen, a precursor or a large ligand, or was on Mo or a compound.", "A random 75 early fragments were searched again, about three times as hard and from another seed. In rev-vdW-DF2 that found a state over 0.1 eV lower (3% of a mean formation energy) in 6 of them, by at most 0.8 eV. The larger ones among them had had about 50 to 65 starts on PET-MAD, where later ones have 112."], "formation_energy_eV": {"reaction": "2 CH4(g) → CH2C* + 3 H2(g)", "rev-vdW-DF2": 1.59, "r²SCAN+rVV10": 1.58, "optB88-vdW": 1.68, "RPBE": 2.38, "range": "0.80 eV, 44% of their mean size (0.10 eV without RPBE)", "signs": "agree"}, "in_rev-vdW-DF2": {"bonded": "C to 3 Pt; C to 1 Pt", "bonds_to_the_slab_Å": {"C1–Pt(s)": [1.98, 1.98, 2.12], "C2–Pt(s)": [2.2]}, "own_bonds_Å": {"C1–C2": 1.41, "C2–H3": 1.09, "C2–H4": 1.09}, "bader_charge_e": -0.12, "bader_charges_e": {"C1": -0.23, "C2": -0.04, "H3": 0.08, "H4": 0.08}, "work_function_eV": {"clean": 5.95, "with_it": 5.57}, "d_band_centre_of_the_bonded_atoms_when_clean_eV": -2.18, "largest_move_of_a_slab_atom_Å": 0.24, "wavenumbers_cm-1": "208 291 407 444 505 702 919 969 1249 1407 3008 3097", "poses_and_their_eV_above_it_on_the_structures_mesh": [["C to 3 Pt; C to 1 Pt", 0.0], ["C to 3 Pt; C to 1 Pt", 0.24]], "structure_Å": "C1 0.00 0.00 1.16; C2 -0.60 0.81 2.15; H3 -1.49 0.44 2.68; H4 0.00 1.55 2.68; Pt(s) -0.68 -1.53 0.12; Pt(s) -1.10 1.48 0.12; Pt(s) 1.66 0.21 0.11"}, "run_times": ["a search for a fragment's poses with the learned potential PET-MAD (80 atoms): 171 s on 16 vCPUs (Intel Xeon).", "relaxations with a learned potential, and not DFT (80 atoms): 11 s on one shared H100.", "rev-vdW-DF2 relaxation of a slab, 3 runs (76 to 80 atoms): 85 to 98 s each on 16 vCPUs (AMD EPYC, Intel Xeon).", "rev-vdW-DF2 single point on a slab, with a search for lower electronic states, 3 runs (76 to 80 atoms): 46 to 482 s each on 16 vCPUs (AMD EPYC, Intel Xeon).", "r²SCAN+rVV10 single point on a slab, with a search for lower electronic states, 2 runs (76 to 80 atoms): 208 to 263 s each on 16 vCPUs (AMD EPYC, Intel Xeon).", "optB88-vdW single point on a slab, with a search for lower electronic states, 2 runs (76 to 80 atoms): 71 to 102 s each on 16 vCPUs (AMD EPYC, Intel Xeon).", "RPBE single point on a slab, with a search for lower electronic states, 2 runs (76 to 80 atoms): 78 to 113 s each on 16 vCPUs (AMD EPYC, Intel Xeon).", "rev-vdW-DF2 force constants of an adsorbate by finite differences in the DFT code (80 atoms): 940 s on 16 vCPUs (Intel Xeon)."]}